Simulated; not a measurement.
{"formula": "Na4HgI4", "space_group": "I4/m", "property": "refractive index and optical absorption", "method": {"name": "r²SCAN+rVV10 by independent particles, moved to HSE06's gap, without excitons, local fields, phonons or spin–orbit coupling", "program": "dft", "known_error": "In our tests on 54 crystals with direct gaps over 1.2 eV, it missed the refractive index measured below the gap by 3% on average, while Abbe numbers were about a quarter too high, and absorption near the edge was often only half the measured."}, "notes": ["If p, d or f levels of Hg and I form a band edge, spin–orbit coupling mixes them, which can shrink the spread between polarisations.", "The onsets rest on HSE06's gap, which is too narrow in such halides, and leave out excitons, which lower a real edge and so take back part of that error. In our tests on five, that gap lay from 1.5 eV under the measured edge of absorption to 0.3 above it.", "Coordinates of k are in the reciprocal axes of the conventional cell.", "The remaining notes are on the crystal's structure and ground state.", "The gap in r²SCAN+rVV10 is typically 20 to 30% too narrow, by our tests.", "With spin–orbit coupling a gap in r²SCAN+rVV10 is usually too narrow, so it needn't be nearer the real one than the gap without."], "caution": "Some of these results are doubtful; see the notes after them.", "values": {"refractive_index_at_long_wavelengths": 1.86, "electronic_permittivity": 3.45, "refractive_index_at_589_nm": 1.92, "refractive_index_at_589_nm_by_polarisation": {"across c": 1.93, "along c": 1.91}, "birefringence_at_long_wavelengths": 0.013, "birefringence_at_589_nm": 0.019, "abbe_number": 20, "onset_of_direct_absorption_at_1_per_μm_eV": 4.59, "onset_above_band_gap_eV": 0.01, "onset_of_direct_absorption_at_10_per_μm_eV": 4.78, "direct_absorption_at_589_nm_per_μm": 0, "efficiency_of_an_ideal_solar_cell_0.5_μm_thick_by_direct_absorption_percent": 0.0}, "structure": {"cell": {"a": 10.168, "c": 6.258}, "sites": [["Na", "8h", 0.1064, 0.3238, 0], ["Hg", "2a", 0, 0, 0], ["I", "8h", 0.198, 0.6137, 0]], "relaxed_in": "r²SCAN+rVV10", "starting_structure": "a calculated one from the Alexandria database"}, "ground_state": {"method": "r²SCAN+rVV10", "program": "dft", "energy_above_hull_meV_per_atom": 104, "magnetic_order": "none"}, "notes_on_the_results": {"notes": ["Every transition is moved up by 0.49 eV, which makes the least direct gap 4.58 eV, as in HSE06. That is also its band gap.", "The transition across r²SCAN+rVV10's least direct gap, at the zone-boundary point k = (0.5, 0.5, 0), is allowed: its Kane energy 2|p|²/m is 1.19 eV, as a mean over polarisations (1.8 across c and 0.00 along c).", "Some polarisation reaches 1 per μm at 4.58 eV, and at 4.73 eV all of them do, a spread of 0.15 eV. By axis, it is first reached at 4.58 eV across c and 4.73 eV along c.", "Up to 12 eV, the mean ε₂, smoothed by 0.1 eV, has peaks of 5.2 at 5.3 eV, 3.2 at 6.2 eV, 5.6 at 7.4 eV and 4.8 at 9.0 eV.", "Spin–orbit coupling, which is left out, narrows the least direct gap by 0.37 eV, and may move the onsets by as much.", "The remaining notes are on the crystal's structure and ground state.", "The crystal's relaxation moved far from the starting structure."]}, "run_times": {"this_property": ["HSE06 single point with band energies (9 atoms, 3×3×3 k-mesh, bands at 5 k-points): 13 s on 16 vCPUs (Intel Xeon).", "r²SCAN+rVV10 single point with independent-particle optics (9 atoms, 48 k-points, 12-point k-mesh for the optics, 118 bands, k·p interpolation between the k-points): 47 s on 4 vCPUs (Intel Xeon).", "r²SCAN+rVV10 single point with independent-particle optics (9 atoms, 48 k-points, 1 k-point for the optics, 26 empty bands): 22 s on 4 vCPUs (Intel Xeon).", "Together these used 8.1 vCPU-minutes."]}}